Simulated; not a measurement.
{"formula": "La8NiGa2", "space_group": "C2/m", "property": "orbital make-up of the electronic states", "method": {"name": "r²SCAN, with Löwdin's projections of the states", "program": "our DFT code", "known_error": "In our tests on 61 crystals, our DFT code and VASP agreed within 0.05 eV on a centre and 1 point on a share nine times in ten, but another choice of orbitals often changes a share by 10 to 60% of itself, and typically moves a centre by 0.1 eV, or by 0.3 for an early metal's d and 0.7 for a metal's p."}, "notes": ["Our DFT code projects the states on free atoms' orbitals, made orthogonal by Löwdin's method, and our own script averages over energy, so counts and shares are approximate.", "A shell's centre is the mean energy of the middle 80% of its filled states, over all its element's atoms, and its marks are the means around their 10% and 90% points. Its count includes its share of the bonds, so a formally empty shell has one too.", "Energies are from the Fermi level, and states are counted down to −12 eV, or −17 for La 5d, Ga 4s and Ga 4p. A shell may have gaps between its marks, so its centre is a mean and needn't be a level. Weight in a distant band can pull a mark far out, and the centre too.", "Densities of states are of both spins, and are converged to about 5%, except beside narrow peaks and in dips. Those at the Fermi level are averaged over about 0.1 eV, so beside a steep edge they take in its tail.", "The rest of the states lies in shells that aren't named, such as most elements' outer s, or in no orbital, as between the atoms. Most metals' empty p shells aren't projected on, so their neighbours' counts and shares take in part of that weight.", "The d shell of La is wide enough to take in part of the neighbours' states, so its weight in the filled states and at the Fermi level can be too high.", "The f shell of La is empty in the free atom, so its count is mixed in from other states, and its weight in the filled states and at the Fermi level depends much on the projection."], "structure": {"cell": {"a": 19.429, "b": 5.113, "c": 6.854, "beta": 106.18}, "sites": [["La", "4i", 0.089, 0, 0.4367], ["La", "4i", 0.1556, 0, 0.9619], ["La", "4i", 0.286, 0, 0.7134], ["La", "4i", 0.4826, 0, 0.2025], ["Ni", "2a", 0, 0, 0], ["Ga", "4i", 0.3211, 0, 0.2831]], "relaxed_in": "r²SCAN", "starting_structure": "a calculated one from the Alexandria database"}, "values": {"filled_shells": {"La 5d": {"electrons_per_atom": 2.3, "centre_eV": -1.32, "lower_mark_eV": -3.6, "upper_mark_eV": -0.3}, "La 4f": {"electrons_per_atom": 0.1, "centre_eV": -0.97, "lower_mark_eV": -2.5, "upper_mark_eV": -0.2}, "Ni 3d": {"electrons_per_atom": 8.8, "centre_eV": -1.94, "lower_mark_eV": -2.3, "upper_mark_eV": -1.1}, "Ga 4s": {"electrons_per_atom": 1.2, "centre_eV": -5.87, "lower_mark_eV": -6.1, "upper_mark_eV": -5.4}, "Ga 4p": {"electrons_per_atom": 2.1, "centre_eV": -1.4, "lower_mark_eV": -2.2, "upper_mark_eV": -0.5}}, "states_at_the_fermi_level_per_eV_per_atom": 0.81, "mean_states_per_eV_per_atom_in_ranges_from_the_fermi_level": {"−1.5 to 0 eV": 1.04, "−0.3 to 0 eV": 0.89, "0 to 0.3 eV": 0.9, "0 to 1.5 eV": 1.4}, "shares_at_the_fermi_level_percent": {"La 5d": 70, "La 4f": 9, "Ga 4p": 5, "Ni 3d": 5, "Ga 4s": 1, "the rest": 10}, "states_at_the_fermi_level_per_eV_per_atom_of_its_element": {"La 5d": 0.78, "La 4f": 0.096, "Ni 3d": 0.43, "Ga 4s": 0.023, "Ga 4p": 0.23}}, "ground_state": {"method": "r²SCAN", "program": "our DFT code", "energy_above_hull_meV_per_atom": 24, "magnetic_order": "none"}, "notes_on_the_results": {"notes": ["Within 1.5 eV of the Fermi level the density of states, per eV and atom and averaged over about 0.1 eV, is highest (2.15) at the upper end of that range. Within 1.5 eV of the Fermi level it is lowest (0.80) at −0.05 eV."]}, "run_times": {"this_property": ["Our DFT code, r²SCAN single point with density of states (11 atoms, 294 k-points, 1,690-point k-mesh for the density of states): 1.8 min on 16 vCPUs (AMD EPYC)."]}}